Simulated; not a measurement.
{"formula": "Li2AgMnBr6", "space_group": "P1", "property": "Bader charges", "method": {"name": "r²SCAN+U+rVV10 (U = 1.7 eV on Mn), with Bader's analysis of the density", "program": "our DFT code", "known_error": "In our tests on over 100 crystals, our DFT code's and VASP's mean charges of an element differed by 0.01 e in the median, and by about 0.3 e at most, in perchlorates, where our DFT code's match a calculation with all the electrons."}, "notes": ["Sites are numbered by element in the order of the structure's list, and are given only where an element's atoms differ by 0.05 e or more.", "A Bader charge is not an oxidation state: in a salt it's usually smaller, and in an alloy it also counts how the atoms share the space.", "Our own script averages the atoms' charges, and gives any maximum of the density on a bond between two like atoms of a non-metal or metalloid to those atoms.", "Electrons between the atoms, as in an electride, count as an atom's unless the density has a maximum there.", "The remaining notes are on the crystal's structure and ground state.", "r²SCAN+U+rVV10 can choose the wrong magnetic order, or give one to a crystal that really has none."], "caution": "The crystal's structure or ground state is in some doubt; see the notes after the results.", "values": {"mean_charges_e": {"Li": 0.91, "Ag": 0.64, "Mn": 1.38, "Br": -0.64}, "charges_of_unlike_sites_e": {"Br1": -0.68, "Br2": -0.67, "Br3": -0.63, "Br4": -0.61, "Br5": -0.63, "Br6": -0.63}, "mean_basin_volumes_Å3": {"Li": 3.8, "Ag": 18.1, "Mn": 11.6, "Br": 34.1}}, "structure": {"cell": {"a": 6.675, "b": 6.822, "c": 7.226, "alpha": 63.83, "beta": 62.84, "gamma": 59.2}, "sites": [["Li", "1a", 0, 0, 0], ["Li", "1a", 0.4867, 0.4901, 0.5165], ["Ag", "1a", 0.1854, 0.1884, 0.4459], ["Mn", "1a", 0.683, 0.6822, 0.9552], ["Br", "1a", 0.0745, 0.7655, 0.7336], ["Br", "1a", 0.2865, 0.6074, 0.2086], ["Br", "1a", 0.4203, 0.0804, 0.7204], ["Br", "1a", 0.596, 0.9103, 0.2184], ["Br", "1a", 0.7726, 0.4174, 0.7245], ["Br", "1a", 0.9071, 0.2823, 0.2203]], "relaxed_in": "r²SCAN+U+rVV10 (U = 1.7 eV on Mn)", "starting_structure": "a calculated one from the Alexandria database"}, "ground_state": {"method": "r²SCAN+U+rVV10", "program": "our DFT code", "energy_above_hull_meV_per_atom": 34, "magnetic_order": "ferromagnetic"}, "notes_on_the_results": {"notes": ["The remaining notes are on the crystal's structure and ground state.", "The crystal comes out as a metal with its U, which suits insulators: a U favours moments, and an order of charges or orbitals that would open a gap can be missed."]}, "run_times": {"this_property": ["Our DFT code, r²SCAN+U+rVV10 single point with Bader charges (10 atoms, 384 k-points, spin-polarised): 3.2 min on 16 vCPUs (Intel Xeon)."]}}